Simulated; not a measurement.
{"formula": "Sr3Te2Se", "space_group": "Immm", "property": "spin–orbit splittings at the band edges", "method": {"name": "r²SCAN with spin–orbit coupling", "program": "dft", "known_error": "In our tests on 11 semiconductors with no atom heavier than tellurium, r²SCAN's split-off energies were typically 5% under the measured ones (in Carrier and Wei, arXiv:cond-mat/0403409), while its gaps are usually too narrow, and its spin splittings have had only one test against measurement (Sakano et al., arXiv:1205.3005)."}, "notes": ["The bands, and so the gap, were made self-consistent with spin–orbit coupling, with no atom moved.", "The crystal has an inversion, which with time reversal keeps every level twofold, so no band's spins are split.", "Coordinates of k are in the reciprocal axes of the conventional cell.", "The remaining notes are on the crystal's structure and ground state.", "The gap in r²SCAN+rVV10 is typically 20 to 30% too narrow, by our tests.", "With spin–orbit coupling a gap in r²SCAN+rVV10 is usually too narrow, so it needn't be nearer the real one than the gap without."], "values": {"r²SCAN_gap_without_the_coupling_eV": 2.16, "r²SCAN_gap_with_the_coupling_eV": 1.95, "valence_top_at": "Γ", "conduction_bottom_at": "zone-boundary point k = (0.5, 0, 0.5)", "valence_split_off_energy_eV": 0.74, "valence_spin_splitting_meV": 0, "valence_spin_splitting_coefficient_α_eV_Å": 0, "conduction_spin_splitting_meV": 0, "conduction_spin_splitting_coefficient_α_eV_Å": 0}, "structure": {"cell": {"a": 4.601, "b": 6.546, "c": 13.867}, "sites": [["Sr", "2a", 0, 0, 0], ["Sr", "4i", 0, 0, 0.3438], ["Te", "4j", 0.5, 0, 0.1691], ["Se", "2d", 0.5, 0, 0.5]], "relaxed_in": "r²SCAN+rVV10", "starting_structure": "a calculated one from the Alexandria database"}, "ground_state": {"method": "r²SCAN+rVV10", "program": "dft", "energy_above_hull_meV_per_atom": 20, "magnetic_order": "none"}, "notes_on_the_results": {"notes": ["Without the coupling, the valence edge at Γ has three levels within 143 meV. With it, the second pair of levels there lies 99 meV lower than the first, and the third 793 meV lower. That fits one threefold level which the crystal field has split, with a split-off energy of 736 meV, though the levels' orbitals weren't examined.", "Without the coupling, the conduction edge isn't a threefold level that lies clear of the other bands, so it gets no split-off energy."]}, "run_times": {"this_property": ["r²SCAN single point, 2 runs (6 atoms): 7 s (48 k-points) and 11 s (200 k-points) on 4 vCPUs (AMD EPYC).", "r²SCAN single point with band energies, 2 runs (6 atoms, 48 k-points): 10 s (bands at 31 k-points) and 14 s (bands at 78 k-points) on 4 vCPUs (AMD EPYC).", "r²SCAN+SOC single point with band energies (6 atoms, 48 k-points, with a search for the band edges over many further k-points): 9 s on 16 vCPUs (AMD EPYC).", "Together these used 5.2 vCPU-minutes."]}}